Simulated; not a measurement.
{"formula": "TaMnB4", "space_group": "P6/mmm", "property": "optical response and colour of a metal", "method": {"name": "r²SCAN", "program": "dft", "known_error": "In our tests on 21 metals, its reflectance near 633 nm missed the measured one by 4 percentage points in the median, but by 19 to 28 in copper, TiN and AuAl₂, and in an earlier test by 38 in VN."}, "notes": ["The spectrum is that of independent particles, without local fields or spin–orbit coupling. The free electrons' damping isn't calculated, but taken as 0.1 eV. The transitions between bands are smeared by 0.1 eV, and their lifetimes, which would smooth peaks and dips, are left out.", "A reflectance is a flat surface's at normal incidence, and the colour is that of its mirror reflection in daylight. They and ε are means over polarisations. The film is free-standing and has that mean ε, and the sunlight is AM1.5G. The sphere is far smaller than the wavelength, and a value for a range is a mean over photon energy.", "These are the figures of the magnetic order that is given, and can change much with that order. The plasma energy and colour can be far off if the moments are false.", "The lowest plasmon is taken as the first energy at which ε₁ rises through zero with an ε₂ under 2, or under 5 if that zero is sharp. The strongest peak of energy loss can lie far higher. Over 8 eV ε₁ often grazes zero, so the plasmon can be many eV wide, and another zero could have counted. Its energy hasn't been tested against measurement.", "The remaining notes are on the crystal's structure and ground state.", "r²SCAN can give a metal moments that are too large, or that the real one lacks, and can choose the wrong order."], "values": {"unscreened_plasma_energy_of_free_electrons_eV": 5.85, "least_unscreened_plasma_energy_over_polarisations_eV": 5.63, "polarisation_of_plasmon_and_onset": "none, as they are those of the mean ε", "lowest_plasmon_eV": 23.93, "interband_onset_eV": null, "reflectance_percent": {"450 nm": 48, "550 nm": 51, "633 nm": 50, "650 nm": 51}, "permittivity_at_633_nm": {"ε1": 0.86, "ε2": 17}, "interband_ε2": {"0.5 eV": 41, "0.75 eV": 28, "1 eV": 22, "1.25 eV": 20, "1.5 eV": 20, "2 eV": 16, "3 eV": 12, "5 eV": 9.0}, "colour_CIELAB": {"L*": 76, "a*": -2, "b*": 2, "C*": 3}, "sunlight_absorbed_by_an_opaque_piece_percent": 42, "daylight_through_a_10_nm_film_percent": 26, "width_of_hyperbolic_range_eV": 0.0, "absorption_of_a_small_sphere_in_water_um2_per_um3": {"400 to 700 nm": 16, "700 to 1350 nm": 6.5}, "mean_interband_ε2_from_800_to_2500_nm": 24}, "structure": {"cell": {"a": 3.032, "c": 6.452}, "sites": [["Ta", "1a", 0, 0, 0], ["Mn", "1b", 0, 0, 0.5], ["B", "4h", "1/3", "2/3", 0.261]], "relaxed_in": "r²SCAN", "starting_structure": "a calculated one from the Open Quantum Materials Database"}, "ground_state": {"method": "r²SCAN", "program": "dft", "energy_above_hull_meV_per_atom": 50, "magnetic_order": "ferromagnetic"}, "notes_on_the_results": {"notes": ["The free electrons' plasma energy is 5.85 eV (6.0 across c and 5.6 along c). The mean ε₁ first rises through zero at 1.89 eV, but with an ε₂ of 17 that is too damped to count as a plasmon. The lowest zero that is sharp, or has little loss, is the plasmon at 23.93 eV.", "The mean ε₂ of the transitions between bands is already over 1 at 0.3 eV, the lowest energy that is looked at, so no onset is given. A clear window, in which it stays under 1 just above the plasmon, is looked for only where the plasmon lies under 5 eV.", "At 633 nm, by axis, ε is 2.0 + 16i across c and −1.4 + 19i along c. Depending on the polarisation, it reflects 48% across c and 54% along c, a contrast of 6 points.", "The absorption of a small sphere of it in water has no strong, clear peak between 0.5 and 5 eV, but rises to 38 μm² per μm³ by 5 eV. The sphere's plasmon needs ε₁ near −3.5 and a small ε₂.", "From 5.87 eV to 7.11 eV, ε₁ is negative for one polarisation and positive for another, and that is the widest of several such stretches. But to count as hyperbolic it has to be larger in size than ε₂ in both, and no such range is 0.05 eV wide. Within that stretch it comes nearest at 6.62 eV, where ε is 1.3 + 9.8i across c and −1.3 + 9.6i along c."]}, "run_times": {"this_property": ["r²SCAN single point with independent-particle optics (6 atoms, 2,048 k-points, 53 bands, k·p interpolation between the k-points, spin-polarised): 56 s on 4 vCPUs (AMD EPYC)."]}}